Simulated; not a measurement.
{"formula": "TiFeH", "space_group": "Pmma", "property": "surface energy and work function", "of": {"face": "(0 0 1)", "termination": "half a plane of H, with Ti at 1.13 Å beneath it as cut"}, "method": {"name": "r²SCAN on a slab", "program": "dft", "known_error": "In our r²SCAN tests on four faces of Fe and Ni, work functions were 0.25 to 1.0 eV too low, and Fe's mean surface energy matched measurement; other magnets' are untested."}, "notes": ["The slab was started in the crystal's magnetic order, and no other was tried at the face.", "The surface stress is rough: in our test on one face of a metal, it went from 0.8 to 1.9 N/m with the mesh and the thickness.", "The moments are sizes, for each element's outermost atoms, however deep those lie. Each is within a sphere whose radius is about 0.4 of its atom's shortest bond, so a change in that bond at the face changes the value by that alone.", "The cut leaves half of one plane on each side, and a face that ends in a whole plane can have very different values.", "The cut breaks 30.4 Ti–Fe (2.85 Å), 30.4 Ti–H (2.17 Å), 15.2 Fe–H (1.70 Å) and 15.2 Ti–Ti (3.15 Å) bonds per nm², for the two new faces together.", "The slab is bare and stoichiometric. A learned potential (PET-OMat) chose its cut and starting positions, from which r²SCAN relaxed it. A reconstruction may have been missed, and no other thickness was tried.", "The remaining notes are on the crystal's structure and ground state.", "r²SCAN can give a metal moments that are too large, or that the real one lacks, and can choose the wrong order."], "structure": {"cell": {"a": 4.392, "b": 2.996, "c": 4.451}, "sites": [["Ti", "2e", 0.25, 0, 0.2534], ["Fe", "2f", 0.25, 0.5, 0.7084], ["H", "2b", 0, 0.5, 0]], "relaxed_in": "r²SCAN", "starting_structure": "a calculated one from the Materials Project", "slab": {"atoms": 18, "thickness_A": 13.4, "surface_cell": {"a": 3.0, "b": 4.39, "gamma": 90.0}}}, "values": {"surface_energy_J_per_m2": 1.59, "work_function_eV": 4.24, "tensile_surface_stress_averaged_over_directions_N_per_m": 1.8, "outer_atoms_move_out_from_slab_middle_A": {"H": -0.13}, "moment_within_spheres_of_topmost_atoms_μB": {"Ti": 0.6, "Fe": 2.02}, "their_moment_within_spheres_in_the_crystal_μB": {"Ti": 0.5, "Fe": 1.61}}, "ground_state": {"method": "r²SCAN", "program": "dft", "energy_above_hull_meV_per_atom": 124, "magnetic_order": "ferromagnetic"}, "notes_on_the_results": {"notes": ["Another cut of this face gives 1.61 J/m², as the mean of its two sides."]}, "run_times": {"this_property": ["The learned potential PET-OMat, first guess at the structure, which DFT may not use (6 atoms): 12 s on 4 vCPUs (AMD EPYC).", "The learned potential PET-OMat, screening and relaxations of candidate slabs, 3 runs (at most 96 atoms): from 32 s (1 face) to 5.2 min (12 faces) on 16 vCPUs, summing to 6.5 min.", "r²SCAN relaxation in a fixed cell, 7 runs (spin-polarised, cell with vacuum): from 37 s (18 atoms, 117 k-points, 6 steps) to 1.8 min (48 atoms, 39 k-points, 6 steps) on 16 vCPUs (AMD EPYC), summing to 9.3 min.", "r²SCAN single point, 12 runs (spin-polarised): from 16 s (6 atoms, 3,705 k-points) to 2.3 min (48 atoms, 95 k-points, cell with vacuum) on 16 vCPUs (AMD EPYC), summing to 12 min.", "Together these used 7.4 vCPU-hours.", "These runs were for 7 cuts of its faces together."]}}